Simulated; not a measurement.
{"what": "Decomposition of CH3CH2N(CH3)CH3 in the gas", "formula": "C4H11N", "about": "The first step by which one uncharged molecule falls into two, in the gas, which competes with atomic layer deposition. Routes of several steps, chains of radicals, reactions between molecules and those on surfaces weren't searched, and any of them can be far faster. The molecule is a precursor, a co-reactant or a possible by-product of a cycle that deposits a conductor, and may never have been made. Formulas show which atoms are joined, and no multiple bonds.", "method": {"program": "The DFT code, in Gaussian basis sets, with all electrons and scalar relativity (X2C), but for the values that are marked as in plane waves.", "search": "The learned potential OrbMol-v2 searched each species' shapes, conformers and spins. It also ranked the breaking of every bond outside a ring, and the usual eliminations, in which an atom or group moves through a ring of up to six to another that then leaves. It sought the saddles of up to six with low products. DFT followed the loss of each ligand from a metal, and what the potential found likeliest of the rest. Retro-ene steps, those that break two bonds of a ring, and most within one alkyl group weren't searched.", "structures": "The lowest few forms of each low spin, and the saddles, were relaxed in PBE0-D3(BJ), which also gave the harmonic vibrations. That used x2c-TZVPPall on C and H, and the energies' basis on other atoms.", "energies": "Single points on those structures, each with a search for lower electronic states, in x2c-TZVPPall (quadruple zeta from K on) with added diffuse functions, and with no counterpoise correction. Open shells are unrestricted, and so is a singlet where that lowers it. Each species has the spin that is lowest in ωB97M-V, which is the main method, and a saddle has the molecule's. ωB97M(2) is a double hybrid, which can fail badly for a partly filled d shell.", "CCSD(T)": "On restricted Hartree–Fock orbitals, in x2c-TZVPPall, plus MP2's change on going to x2c-QZVPPall with added diffuse functions. Hf to Hg instead have cc-pwCVTZ-PP and cc-pwCVQZ-PP, with core potentials. The valence is correlated, with any shells just under it. It isn't extrapolated to a complete basis.", "plane_waves": "Four functionals that are used on metals' surfaces are shown for comparison, and enter no rate. They are PAW single points on the same structures and spins, with 10 Å or more between periodic images, and cutoffs centred on 510 or 570 eV. RPBE has no dispersion, and optB88-vdW is close kin to rev-vdW-DF2, so their agreement shows little.", "thermal_terms": "An ideal gas of rigid rotors with unscaled harmonic vibrations, in one conformer. The entropy of modes under about 100 cm⁻¹ is damped by Grimme's formula. All the methods share these terms, and the spin–orbit shift.", "charges_and_bond_orders": "Intrinsic charges come from the DFT code's own form of intrinsic atomic orbitals, and bond orders are Wiberg–Mayer indices in similar orbitals.", "rates": "A channel with a saddle has transition-state theory's rate, with no tunnelling. One without is a rough ceiling, as no path was calculated: the equilibrium constant, times the rate at which its products would rejoin at every collision of hard spheres 5 Å across. That ceiling and kT/h cap every channel. A barrier to rejoining, a change of spin or the need to line up can make the real rate lower by powers of ten. Each is then slowed to 100 Pa of N2 by Lindemann and Hinshelwood's formula, with strong collisions and harmonic states. They're forward rates alone, and an error of 10 kJ/mol changes one 8-fold at 300 °C. The shared entropies' error can be tenfold too, and isn't in the spread."}, "check_against_measurements": "On 36 measured main-group bond enthalpies (nearly all to H, halogens or alkyls, and none of them to Ga or In), ωB97M-V is off by a mean of 10 kJ/mol (3.1%), and passes the marks that were set beforehand. A check on 9 measured activation energies (of β-hydride elimination from alkyls of B, Al and Ga, and of the decay of SiH4, Si2H6 and GeH4) missed its marks, as only 5 gave a saddle in PBE0. With ωB97M-V added for such saddles, 9 of the same cases give one, and ωB97M-V is off by a mean of 10 kJ/mol (6.3%), and most on Si2H6, whose saddle lies under its products. Its changes between like molecules are 83% off, and too few are clear for a verdict. Against 5 measured rates of silanes' and aluminium alkyls' eliminations at high pressure, the rates were off by a mean factor of 18.1 in ωB97M-V, 19.8 in PBE0-D3(BJ) and 86.0 in r²SCAN-D4. As free-energy barriers, in ωB97M-V, 8 differences between them of over 0.2 eV (0.68 on average) were 29% off, and 100% had the right sign. So ωB97M-V missed our pass mark (tenfold, with differences under 50% off and 85% right in sign). No transition metal's rate was checked, nor the slowing at low pressure.", "searched": {"starts_of_the_molecule": 24, "channels_ranked_by_the_learned_potential": 7, "saddles_sought": 1, "saddles_that_it_found": 1}, "channels": [{"reaction": "CH3CH2N(CH3)CH3 → N(CH3)2 + C2H5", "how": "a covalent bond breaks", "products_less_the_molecule": {"enthalpy_at_298_K_kJ_per_mol": {"ωB97M-V": 323.8, "PBE0-D3(BJ)": 309.1, "r²SCAN-D4": 283.8, "ωB97M(2)": 333.0, "CCSD(T)": 327.2}, "agreement": "They agree on its sign, and span 49 kJ/mol, or 15% of ωB97M-V's.", "the_same_in_plane_waves": {"rev-vdW-DF2": 315.3, "r²SCAN+rVV10": 286.6, "optB88-vdW": 306.8, "RPBE": 264.0}, "PBE0-D3(BJ)_entropy_at_298_K_and_1_bar_J_per_mol_K": 202}, "ceiling_on_the_forward_rate_at_300_°C": {"log10_per_s_in_100_Pa_of_N2": {"ωB97M-V": -9.0, "PBE0-D3(BJ)": -7.7, "r²SCAN-D4": -5.4, "ωB97M(2)": -9.9, "CCSD(T)": -9.4}, "in_ωB97M-V": {"at_high_pressure": {"log10_per_s": -9.0, "Arrhenius_energy_kJ_per_mol": 322, "log10_of_the_prefactor_per_s": 20.3}, "log10_of_the_share_of_10_Pa_of_this_reactant_that_this_step_alone_would_split_at_equilibrium": -7.5}}}, {"reaction": "CH3CH2N(CH3)CH3 → CH3CH2NCH3 + CH3", "how": "a covalent bond breaks", "products_less_the_molecule": {"enthalpy_at_298_K_kJ_per_mol": {"ωB97M-V": 322.8, "PBE0-D3(BJ)": 311.1, "r²SCAN-D4": 284.4, "ωB97M(2)": 329.9, "CCSD(T)": 322.9}, "agreement": "They agree on its sign, and span 45 kJ/mol, or 14% of ωB97M-V's.", "the_same_in_plane_waves": {"rev-vdW-DF2": 317.9, "r²SCAN+rVV10": 287.1, "optB88-vdW": 308.7, "RPBE": 270.7}, "PBE0-D3(BJ)_entropy_at_298_K_and_1_bar_J_per_mol_K": 176}, "ceiling_on_the_forward_rate_at_300_°C": {"log10_per_s_in_100_Pa_of_N2": {"ωB97M-V": -10.2, "PBE0-D3(BJ)": -9.1, "r²SCAN-D4": -6.7, "ωB97M(2)": -10.8, "CCSD(T)": -10.2}, "in_ωB97M-V": {"at_high_pressure": {"log10_per_s": -10.2, "Arrhenius_energy_kJ_per_mol": 322, "log10_of_the_prefactor_per_s": 19.1}, "log10_of_the_share_of_10_Pa_of_this_reactant_that_this_step_alone_would_split_at_equilibrium": -8.1}}}, {"reaction": "CH3CH2N(CH3)CH3 → HN(CH3)2 + C2H4", "how": "H moves from C to N through a ring of 4 atoms, and the bond between that N and C breaks", "products_less_the_molecule": {"enthalpy_at_298_K_kJ_per_mol": {"ωB97M-V": 88.0, "PBE0-D3(BJ)": 99.9, "r²SCAN-D4": 92.9, "ωB97M(2)": 91.0, "CCSD(T)": 85.6}, "agreement": "They agree on its sign, and span 14 kJ/mol, or 16% of ωB97M-V's.", "the_same_in_plane_waves": {"rev-vdW-DF2": 89.6, "r²SCAN+rVV10": 96.3, "optB88-vdW": 85.5, "RPBE": 55.0}, "PBE0-D3(BJ)_entropy_at_298_K_and_1_bar_J_per_mol_K": 158}, "saddle": {"notes": "It's the lowest of 16 tries with the learned potential, refined in PBE0-D3(BJ). Only the potential's own saddle, which lies close by, was followed downhill to both sides.", "over_the_molecule": {"enthalpy_at_298_K_kJ_per_mol": {"ωB97M-V": 267.0, "PBE0-D3(BJ)": 262.5, "r²SCAN-D4": 258.7, "ωB97M(2)": 269.3, "CCSD(T)": 268.4}, "agreement": "They agree on its sign, and span 11 kJ/mol, or 4% of ωB97M-V's.", "the_same_in_plane_waves": {"rev-vdW-DF2": 247.3, "r²SCAN+rVV10": 258.5, "optB88-vdW": 252.1, "RPBE": 247.8}, "PBE0-D3(BJ)_entropy_at_298_K_and_1_bar_J_per_mol_K": -3}, "in_PBE0-D3(BJ)": {"imaginary_wavenumber_cm⁻¹": 992, "breaking": [{"bond": "C–H", "length_Å": 1.721, "PBE0_order": 0.29}, {"bond": "C–N", "length_Å": 1.569, "PBE0_order": 0.82}], "forming": [{"bond": "N–H", "length_Å": 1.141, "PBE0_order": 0.55}], "atoms_Å": "C 0.000 0.000 0.000; H 0.503 0.524 0.810; H 0.432 0.294 -1.639; H -0.339 -0.982 0.324; C -1.026 0.805 -0.711; H -2.009 0.347 -0.848; H -1.160 1.836 -0.376; N -0.393 0.900 -2.143; C 0.008 2.242 -2.547; H 0.587 2.197 -3.469; H -0.866 2.877 -2.705; H 0.625 2.667 -1.755; C -1.112 0.158 -3.172; H -0.524 0.126 -4.089; H -2.078 0.622 -3.381; H -1.269 -0.858 -2.810"}}, "forward_rate_at_300_°C": {"log10_per_s_in_100_Pa_of_N2": {"ωB97M-V": -11.5, "PBE0-D3(BJ)": -11.1, "r²SCAN-D4": -10.7, "ωB97M(2)": -11.7, "CCSD(T)": -11.6}, "in_ωB97M-V": {"at_high_pressure": {"log10_per_s": -11.5, "Arrhenius_energy_kJ_per_mol": 271, "log10_of_the_prefactor_per_s": 13.2}, "log10_of_the_share_of_10_Pa_of_this_reactant_that_this_step_alone_would_split_at_equilibrium": 0.0}}}], "these_channels_together": {"conditions": "10 Pa of the vapour in 100 Pa of N2. In ωB97M-V at 300 °C the fastest is CH3CH2N(CH3)CH3 → N(CH3)2 + C2H5, which has only a ceiling. It's for single molecules, with no oligomer counted.", "fastest_of_them_at_300_°C": "the same in every method", "log10_of_the_ceiling_on_the_forward_rate_per_s": {"100 °C": {"ωB97M-V": -24.4, "PBE0-D3(BJ)": -22.7, "r²SCAN-D4": -19.2, "ωB97M(2)": -24.9, "CCSD(T)": -24.7}, "200 °C": {"ωB97M-V": -15.2, "PBE0-D3(BJ)": -13.6, "r²SCAN-D4": -10.8, "ωB97M(2)": -16.1, "CCSD(T)": -15.5}, "300 °C": {"ωB97M-V": -9.0, "PBE0-D3(BJ)": -7.7, "r²SCAN-D4": -5.4, "ωB97M(2)": -9.8, "CCSD(T)": -9.3}, "400 °C": {"ωB97M-V": -4.7, "PBE0-D3(BJ)": -3.5, "r²SCAN-D4": -1.7, "ωB97M(2)": -5.4, "CCSD(T)": -4.9}}, "spread_across_methods_in_powers_of_ten": {"100 °C": 5.8, "200 °C": 5.3, "300 °C": 4.4, "400 °C": 3.7}, "°C_at_which_the_ceiling_on_the_forward_rate_reaches_0.01_per_s": {"ωB97M-V": 480, "PBE0-D3(BJ)": 450, "r²SCAN-D4": 390, "ωB97M(2)": 505, "CCSD(T)": 490}, "°C_at_which_CH3CH2N(CH3)CH3 → N(CH3)2 + C2H5_alone_would_split_1%_of_10_Pa_of_its_reactant_at_equilibrium": {"ωB97M-V": 640, "PBE0-D3(BJ)": 600, "r²SCAN-D4": 525, "ωB97M(2)": 665, "CCSD(T)": 650}}, "species": [{"species": "CH3CH2N(CH3)CH3", "spin_in_ωB97M-V": "singlet", "in_PBE0-D3(BJ)": {"bond_lengths_Å": {"C–H": [1.09, 1.1, 1.11], "C–C": [1.51], "C–N": [1.44, 1.45]}, "dipole_moment_D": 0.49, "highest_filled_level_eV": -6.18, "orbital_gap_eV": 6.03, "zero_point_energy_kJ_per_mol": 390.9, "entropy_at_298_K_J_per_mol_K": 333, "atoms_Å": "C 0.000 0.000 0.000; H 0.185 -0.489 0.958; H -0.761 0.769 0.146; H 0.928 0.489 -0.298; C -0.466 -1.019 -1.020; H 0.329 -1.772 -1.185; H -1.325 -1.560 -0.614; N -0.888 -0.431 -2.277; C 0.200 0.198 -2.986; H 1.010 -0.512 -3.235; H -0.171 0.627 -3.918; H 0.628 1.008 -2.396; C -1.533 -1.417 -3.111; H -0.857 -2.243 -3.398; H -1.897 -0.948 -4.027; H -2.388 -1.847 -2.586"}}, {"species": "CH3", "spin_in_ωB97M-V": "doublet", "in_PBE0-D3(BJ)": {"bond_lengths_Å": {"C–H": [1.08]}, "atoms_Å": "C 0.000 0.000 0.000; H 0.208 0.568 0.894; H -0.318 -1.029 0.076; H 0.110 0.460 -0.970"}}, {"species": "CH3CH2NCH3", "spin_in_ωB97M-V": "doublet", "in_PBE0-D3(BJ)": {"bond_lengths_Å": {"C–H": [1.09, 1.1], "C–C": [1.51], "C–N": [1.43]}, "atoms_Å": "C 0.000 0.000 0.000; H -0.268 -0.879 0.588; H 0.440 0.733 0.677; H -0.913 0.424 -0.422; C 0.982 -0.370 -1.091; H 0.525 -1.087 -1.795; H 1.226 0.513 -1.706; N 2.189 -0.928 -0.566; C 3.113 -1.281 -1.595; H 2.676 -2.017 -2.286; H 4.024 -1.701 -1.169; H 3.380 -0.407 -2.208"}}, {"species": "C2H5", "spin_in_ωB97M-V": "doublet", "in_PBE0-D3(BJ)": {"bond_lengths_Å": {"C–H": [1.08, 1.09, 1.1], "C–C": [1.48]}, "atoms_Å": "C 0.000 0.000 0.000; H -0.534 0.409 0.847; H -0.582 -0.301 -0.861; C 1.445 -0.302 0.085; H 1.968 0.394 0.744; H 1.925 -0.270 -0.895; H 1.629 -1.309 0.488"}}, {"species": "N(CH3)2", "spin_in_ωB97M-V": "doublet", "in_PBE0-D3(BJ)": {"bond_lengths_Å": {"C–H": [1.09, 1.1], "C–N": [1.43]}, "atoms_Å": "C 0.000 0.000 0.000; H 0.303 0.885 -0.580; H 0.842 -0.690 0.051; H -0.813 -0.475 -0.570; N -0.434 0.366 1.310; C -1.540 1.269 1.267; H -2.394 0.826 0.733; H -1.858 1.538 2.274; H -1.280 2.189 0.720"}}, {"species": "C2H4", "spin_in_ωB97M-V": "singlet", "in_PBE0-D3(BJ)": {"bond_lengths_Å": {"C–H": [1.08], "C–C": [1.32]}, "atoms_Å": "C 0.000 0.000 0.000; H 0.339 -0.491 0.905; H 0.673 0.726 -0.442; C -1.177 -0.274 -0.539; H -1.516 0.216 -1.444; H -1.849 -1.000 -0.097"}}, {"species": "HN(CH3)2", "spin_in_ωB97M-V": "singlet", "in_PBE0-D3(BJ)": {"bond_lengths_Å": {"C–H": [1.09, 1.1], "C–N": [1.45], "N–H": [1.01]}, "atoms_Å": "C 0.000 0.000 0.000; H -0.868 -0.658 0.091; H -0.229 0.743 -0.765; H 0.844 -0.614 -0.354; N 0.241 0.653 1.266; H 0.952 1.363 1.157; C 0.626 -0.271 2.308; H 1.496 -0.897 2.051; H -0.209 -0.944 2.522; H 0.853 0.274 3.225"}}], "relaxed_again_in_plane_waves": {"method": "From the same search, relaxed in rev-vdW-DF2 with the spin held, and with vibrations by finite differences. Its entropy is harmonic, at 1 bar, with softer modes raised to 50 cm⁻¹.", "species": [{"species": "CH3CH2N(CH3)CH3", "in_rev-vdW-DF2": {"spin": "singlet", "entropy_at_298_K_J_per_mol_K": 330, "wavenumbers_cm⁻¹_(imaginary_as_negative)": "102 216 244 267 301 371 420 470 777 790 944 1030 1050 1052 1083 1087 1152 1212 1255 1286 1349 1364 1390 1417 1430 1433 1440 1446 1452 1459 1463 2773 2794 2808 2951 2955 2969 2982 3015 3019 3020 3030"}}]}, "run_times": ["search over shapes, conformers and spins, with the learned potential OrbMol-v2, 7 runs (4 to 16 atoms): 13 to 23 s each on 4 vCPUs (AMD EPYC, Intel Xeon).", "rev-vdW-DF2 relaxations and vibrations in plane waves, in the DFT code (16 atoms): 938 s on 8 vCPUs (AMD EPYC).", "single points in four functionals in plane waves, in the DFT code, 9 runs (4 to 16 atoms): 59 to 264 s each on 8 vCPUs (AMD EPYC, Intel Xeon).", "PBE0-D3(BJ) relaxations and vibrations, in the DFT code, 7 runs (4 to 16 atoms): 8 to 245 s each on 4 vCPUs (AMD EPYC, Intel Xeon).", "single points in four functionals, with PBE0's charges and bond orders, in the DFT code, 8 runs (4 to 16 atoms): 8 to 182 s each on 4 vCPUs (AMD EPYC, Intel Xeon).", "survey of the ways to fall apart, with the learned potential OrbMol-v2 (16 atoms): 26 s on 4 vCPUs (Intel Xeon).", "CCSD(T) in a triple-zeta basis, and MP2 in a quadruple-zeta one, in the DFT code, 2 runs (16 atoms): 71 to 151 s each on 16 vCPUs (Intel Xeon).", "CCSD(T) in a triple-zeta basis, and MP2 in a quadruple-zeta one, in the DFT code, 3 runs (4 to 7 atoms): 4 to 9 s each on 4 vCPUs (AMD EPYC).", "CCSD(T) in a triple-zeta basis, and MP2 in a quadruple-zeta one, in the DFT code, 3 runs (9 to 12 atoms): 8 to 91 s each on 8 vCPUs (AMD EPYC).", "search for a saddle point, with the learned potential OrbMol-v2 (16 atoms): 128 s on 4 vCPUs (Intel Xeon).", "PBE0-D3(BJ) saddle search and vibrations, in the DFT code (16 atoms): 208 s on 4 vCPUs (Intel Xeon)."]}